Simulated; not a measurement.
{"formula": "LaMnN2", "space_group": "Pmmn", "property": "surface energy and band edges", "of": {"face": "(1 0 0)", "termination": "LaMnN2, with LaMnN2 at 1.77 Å beneath it as cut"}, "method": {"name": "r²SCAN on a slab, with HSE06 for the band edges that are marked so", "program": "dft", "known_error": "Magnets with a gap are untested, and on ten faces of other crystals ionisation energies were on average 0.8 eV too low in r²SCAN and 0.4 eV off in HSE06, and up to 1.7 and 1.1 too low."}, "notes": ["The slab was started in the crystal's magnetic order, and no other was tried at the face.", "The moments are sizes, for each element's outermost atoms, however deep those lie. Each is within a sphere whose radius is about 0.4 of its atom's shortest bond, so a change in that bond at the face changes the value by that alone.", "The slab's atoms weren't shaken in DFT, so any distortion that orders the orbitals at the face may have been missed. In our tests with a U on six faces whose ions have a choice of orbitals, shaking lowered two surface energies, by 12 and 23%.", "The slab is bare and stoichiometric. A learned potential (PET-OMat) chose its cut and starting positions, from which r²SCAN relaxed it, with its middle held. A reconstruction may have been missed.", "The remaining notes are on the crystal's structure and ground state.", "r²SCAN can choose the wrong magnetic order, or give one to a crystal that really has none."], "caution": "Some of these results are doubtful; see the notes after them.", "values": {"surface_energy_J_per_m2": 1.49, "ionisation_energy_eV": 2.82, "electron_affinity_eV": 2.35, "ionisation_energy_hse06_eV": 3.3, "electron_affinity_hse06_eV": 2.15, "gap_at_face_eV": 0.47, "tensile_surface_stress_averaged_over_directions_N_per_m": 0.7, "outer_atoms_move_out_from_slab_middle_A": {"La": -0.07, "Mn": -0.21, "N": -0.22}, "moment_within_spheres_of_topmost_atoms_μB": {"Mn": 2.99}, "their_moment_within_spheres_in_the_crystal_μB": {"Mn": 2.93}}, "structure": {"origin_choice": 2, "cell": {"a": 3.547, "b": 3.896, "c": 7.774}, "sites": [["La", "2a", 0.25, 0.25, 0.1693], ["Mn", "2a", 0.25, 0.25, 0.5868], ["N", "2a", 0.25, 0.25, 0.8485], ["N", "2b", 0.25, 0.75, 0.5649]], "relaxed_in": "r²SCAN", "starting_structure": "a calculated one, made by putting other elements into a structure from the Materials Project or the Crystallography Open Database and relaxing it with the learned potential PET-OMat", "slab": {"atoms": 80, "thickness_A": 17.7, "surface_cell": {"a": 7.77, "b": 7.79, "gamma": 90.0}}}, "ground_state": {"method": "r²SCAN", "program": "dft", "energy_above_hull_meV_per_atom": 0, "magnetic_order": "antiferromagnetic"}, "notes_on_the_results": {"notes": ["The surface stress isn't converged with thickness: a thinner slab gives 0.5 N/m.", "The cut breaks 19.8 La–N (2.64 to 2.72 Å) and 6.6 Mn–N (2.13 Å) bonds per nm², besides 13.2 La–La (3.55 to 3.72 Å), 13.2 La–Mn (3.25 Å) and 6.6 Mn–Mn (2.96 Å) contacts, for the two new faces together.", "The remaining notes are on the crystal's structure and ground state.", "Without a U, the gap in r²SCAN of a compound with moments on an open d shell can be several times too narrow."]}, "run_times": {"this_property": ["The learned potential PET-OMat, first guess at the structure, which DFT may not use (16 atoms): 11 s on 4 vCPUs (AMD EPYC).", "The learned potential PET-OMat, screening and relaxations of candidate slabs, 4 runs (at most 96 atoms): from 32 s (1 face) to 6.0 min (12 faces) on 16 vCPUs (AMD EPYC), summing to 8.1 min.", "r²SCAN relaxation in a fixed cell, 6 runs (spin-polarised, cell with vacuum): from 36 s (48 atoms, 9 k-points, 7 steps) to 2.5 min (96 atoms, 9 k-points, 8 steps) on 16 vCPUs, summing to 8.6 min.", "r²SCAN single point, 12 runs (spin-polarised): from 8 s (16 atoms, 180 k-points) to 4.0 min (80 atoms, 16 k-points, cell with vacuum) on 16 vCPUs, summing to 11 min.", "r²SCAN single point with band energies, 4 runs (spin-polarised): from 15 s (16 atoms, 108 k-points, bands at 1 k-point) to 6.3 min (96 atoms, 12 k-points, bands at 17 k-points, cell with vacuum) on 16 vCPUs, summing to 10 min.", "r²SCAN single point with band energies (16 atoms, 32 k-points, bands at 1 k-point, spin-polarised): 18 s on 4 vCPUs (Intel Xeon).", "HSE06 single point with band energies (16 atoms, 32 k-points, bands at 4 k-points, spin-polarised): 30 s on 16 vCPUs (AMD EPYC).", "HSE06 single point, 3 runs (spin-polarised, cell with vacuum): from 3.5 min (48 atoms, 9 k-points) to 11 min (64 atoms, 6 k-points) on 16 vCPUs, summing to 20 min.", "Together these used 16 vCPU-hours.", "These runs were for 3 cuts of its faces together."]}}